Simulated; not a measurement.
{"subject": "β-Ga₂O₃ with Sb on 4.17% of the Ga sites (1.6×10²¹ cm⁻³)", "series": ["Dopants on 4.17% of the Ga sites of β-Ga₂O₃ (1.6×10²¹ cm⁻³)", "Sb on Ga in β-Ga₂O₃"], "host": {"name": "β-Ga₂O₃", "space_group": "C2/m", "conventional_vectors_ang": {"a": [12.256, 0.0, 0.005], "b": [0.0, 3.04, 0.0], "c": [-1.389, 0.0, 5.641]}, "about": "Its lattice was relaxed beforehand in our DFT code, with r²SCAN.", "conduction_edge_at": "Γ", "valence_edge_at": "a point 0.70 Å⁻¹ from Γ"}, "cell": {"about": "One neutral dopant in a periodic cell with the undoped lattice, so the dopants form an ordered array, all of them substitutional, with no pairs, clusters or compensating defects. It doesn't show whether so much can be dissolved, or how much of it would be active in a real sample. In particular, one neutral dopant can't form a negative DX centre by taking another's electron.", "formula": "Ga23O36Sb", "nearest_dopants_apart_ang": 8.7, "vectors_ang": [[4.74, 4.56, 5.643], [-4.74, 4.56, -5.643], [-7.517, 4.56, 5.638]]}, "structure": {"method": "r²SCAN in VASP 6.6.1 (our patched build), on a k-mesh of 3×3×3, through Γ, with our own optimiser. PBEsol first relaxed 12 starts with no symmetry in a cell of 60 atoms: the dopant on each of the 2 distinct sites, and on the best one or two, with its neighbours moved out or in, with a bond broken in either of two ways, and shaken. r²SCAN then relaxed the lowest few there, each with the symmetry that it nearly had, and the best once more with no symmetry and a bond stretched. That search was repeated in a cell of 30 atoms, where free electrons cost more, and its best form, if new, was tried too. A form with less symmetry is taken only if it's lower by about 0.03 eV. In r²SCAN, a dopant whose valence differs from the replaced atom's began with a moment, and unless one is given lost it, or was lower without it. A hybrid's own relaxation, which wasn't run, might trap a carrier that this leaves free.", "known_error": "The search can miss a lower form for a dopant with two or more spare electrons. ", "site": "Ga 4i, beside 6 O", "point_group": "m", "keeps_the_site's_symmetry": true, "dopant's_move_ang": 0.16, "bonds_ang": ["O 2.166", "O 2.178", "O 2.178", "O 2.202", "O 2.281", "O 2.281"], "the_replaced_atom's_bonds_ang": ["O 1.938", "O 1.945", "O 1.945", "O 2.012", "O 2.073", "O 2.073"], "atoms_near_the_dopant_ang": ["Sb 0.000 0.000 0.000", "O 2.160 0.000 0.166", "O -0.571 1.779 1.119", "O -0.571 -1.779 1.119", "O -2.015 0.000 -0.888", "O 0.129 1.633 -1.587", "O 0.129 -1.633 -1.587", "Ga -0.023 3.095 -0.174", "Ga -0.023 -3.095 -0.174", "O 1.051 0.000 2.928", "Ga 0.073 1.564 2.821", "Ga 0.073 -1.564 2.821", "Ga -1.755 1.530 -2.257", "Ga -1.755 -1.530 -2.257", "Ga -3.313 0.000 0.460", "Ga 3.004 -1.569 0.484", "Ga 3.004 1.569 0.484", "O 2.431 0.000 -2.567", "O -2.759 0.000 2.214", "O 1.899 -3.025 0.198", "O 1.899 3.025 0.198", "Ga 1.478 1.541 -2.880", "Ga 1.478 -1.540 -2.880", "O -1.358 0.000 -3.400", "O -1.950 3.072 -0.875", "O -1.950 -3.072 -0.875"], "other_forms": [{"energy_over_it_eV": 0.28, "site": "Ga 4i, beside 4 O", "point_group": "1", "keeps_the_site's_symmetry": false, "dopant's_move_ang": 0.39, "bonds_ang": ["O 1.988", "O 2.027", "O 2.037", "O 2.094"]}, {"energy_over_it_eV": 0.35, "site": "Ga 4i, beside 4 O", "point_group": "m", "keeps_the_site's_symmetry": true, "dopant's_move_ang": 0.22, "bonds_ang": ["O 2.002", "O 2.025", "O 2.025", "O 2.132"]}], "notes": ["Another site or form lies close, and the other methods might prefer it."]}, "lattice_strain": {"method": "r²SCAN in VASP 6.6.1 (our patched build): the doped cell's stress, less the undoped cell's and corrected for the plane waves' cutoff and the forces left on its atoms, over the host's stiffness. This is the strain that would free the cell, to first order, averaged over the dopant's orientations. It includes the free carriers' own effect. The bands below are at the undoped lattice, and the gap's further change is the undoped host's under this strain, in r²SCAN.", "known_error": "Against measured lattices, for 17 dopants in Si, Ge, diamond, GaAs, GaSb and two oxides, the median error in the strain over the dopants' density was 0.25 Å³, or 9%, with every sign right, which passed our check. In those oxides, Nb's in SrTiO₃ was 1% too large, and Sn's in In₂O₃ 37% too small. It has no layered host.", "mean_linear_strain_percent": 0.74, "by_axis_percent": {"along a": 0.731, "along b": 0.988, "normal to a and b": 0.501}, "linear_strain_over_the_dopants'_density_ang3": 4.67, "gap's_further_change_eV": -0.176}, "bands": {"method": "Each method is a self-consistent run in VASP 6.6.1 (our patched build) on the structure above, with a Gaussian smearing of 0.08 eV and no spin–orbit coupling. Our own script unfolds its orbitals by projecting them on the host's Bloch states. A doped cell's band edge is where most of the weight of the host's edge state has gone, so the dopant's own states may lie in the gap beyond it. Where the dopant splits degenerate states, an edge or valley is the mean of those that fold onto one k-point of the cell. Changes are from the same cell with no dopant, and an edge's own shift is against the mean potential at the cores of the host's atoms beyond the dopant's neighbours. A share on an atom is that of the weight within all the atoms' spheres. Carriers count as free where over half of their orbital (or 35%, if that gives a whole number of them) lies on the host's few states nearest the edge, or nearly all on its nearest dozen, and the edge itself holds some. Two filled orbitals that share one such state evenly count as one. The plane waves reach 430 eV, with the PAW files Ga_d_GW, O_GW and Sb_GW. Levels are from the doped cell's valence edge, and their ranges are over the k-points that were run. The dopant's own are the states with over a quarter of their weight on it, within the energies that were looked at. For these levels, an edge that isn't well defined is taken as the undoped cell's, aligned by the potential at the cores, or, in a cell with no free carriers or partly filled band, as its lowest empty level, if that is higher.", "known_error": "Which of a dopant's carriers are bound, and its own levels, weren't checked against measurements, and one dopant in a cell can't be a mixture of charge states. Mo on 6.25% of In₂O₃'s In sites has no free electrons here in HSE06, though measured Mo-doped films have 2 to 5×10²⁰ cm⁻³. In our tests on F in ZnO and Al in Si, a cutoff of 620 eV with finer grids moved the meta-GGAs' change of gap, Fermi level and mass by at most 1%. For Al in 54 atoms of Si, a finer k-mesh moved HSE06's by 3%, 1% and under 1%. The array's shape matters. For 147 dopants in two shapes of cell, scaled to one concentration, r²SCAN's change of gap differed by a median of 0.012 eV (28% of it), and for one in ten by over 0.04 eV, or more than its own size. ", "HSE06, a screened hybrid": {"k_mesh": "2×2×2, shifted off Γ", "spin": "It was run without spin.", "outcome": "It gives no free carriers.", "undoped_gap_eV": 4.149, "conduction_edge": {"note": "It isn't well defined, since the dopant spreads its weight over levels that lie well apart.", "split_between": [{"shift_eV": -1.761, "weight_percent": 35}, {"shift_eV": 0.531, "weight_percent": 64}]}, "valence_edge": {"shift_eV": -0.023, "weight_kept_percent": 94, "on_the_dopant_percent": 0.3, "split_between": [{"shift_eV": -0.06, "weight_percent": 15}, {"shift_eV": -0.013, "weight_percent": 78}]}, "gap_between_the_cell's_filled_and_empty_bands_at_the_k_points_run_eV": 1.905, "conduction_band_at_the_level_that_one_electron_for_each_dopant_would_reach": {"slope_over_the_undoped_band's": 0.94, "with_only_the_seven_nearest_put_down_to_the_array": 0.92, "with_the_array's_own_slowing": 0.81, "weight_kept_percent": 83, "on_the_dopant_percent": 3.4, "mostly_in_its_shell": "s", "on_the_replaced_atom_when_undoped_percent": 2.1}, "impurity_bands_in_the_gap": [{"range_at_its_few_k_points_eV": [2.41, 2.8], "on_the_dopant_percent": 36, "on_its_neighbours_percent": 52, "can_hold_electrons": 2}], "dopant's_own_levels": [{"shell": "s", "range_at_its_few_k_points_eV": [2.65, 2.8], "on_the_dopant_percent": 36}], "energies_looked_at_eV": [-1.2, 8.2], "notes": ["Its k-mesh is too coarse to give a wide band's mean level or filling, and may part one such band into several entries."]}, "r²SCAN, a meta-GGA": {"k_mesh": "4×4×4, shifted off Γ", "spin": "It was run without spin.", "outcome": "It gives no free carriers.", "undoped_gap_eV": 2.964, "conduction_edge": {"note": "It isn't well defined, since the dopant spreads its weight over levels that lie well apart.", "split_between": [{"shift_eV": -1.044, "weight_percent": 48}, {"shift_eV": 0.624, "weight_percent": 51}]}, "valence_edge": {"shift_eV": -0.029, "weight_kept_percent": 95, "on_the_dopant_percent": 0.2, "split_between": [{"shift_eV": -0.068, "weight_percent": 11}, {"shift_eV": -0.02, "weight_percent": 81}]}, "gap_between_the_cell's_filled_and_empty_bands_at_the_k_points_run_eV": 1.189, "conduction_band_at_the_level_that_one_electron_for_each_dopant_would_reach": {"slope_over_the_undoped_band's": 0.94, "with_only_the_seven_nearest_put_down_to_the_array": 0.92, "with_the_array's_own_slowing": 0.79, "weight_kept_percent": 81, "on_the_dopant_percent": 3.5, "mostly_in_its_shell": "s", "on_the_replaced_atom_when_undoped_percent": 2.0}, "impurity_bands_in_the_gap": [{"mean_eV": 2.34, "range_eV": [1.95, 2.43], "filled_percent": 100, "on_the_dopant_percent": 34, "on_its_neighbours_percent": 52, "can_hold_electrons": 2}], "dopant's_own_levels": [{"shell": "s", "lies": "in the gap", "mean_eV": 2.34, "range_eV": [2.07, 2.43], "filled_percent": 100, "on_the_dopant_percent": 34}], "energies_looked_at_eV": [-1.2, 7.1]}, "TASK, a meta-GGA made for band gaps": {"k_mesh": "4×4×4, shifted off Γ", "spin": "It was run without spin.", "outcome": "It gives no free carriers.", "undoped_gap_eV": 4.058, "conduction_edge": {"note": "It isn't well defined, since the dopant spreads its weight over levels that lie well apart.", "split_between": [{"shift_eV": -1.673, "weight_percent": 32}, {"shift_eV": 0.469, "weight_percent": 66}]}, "valence_edge": {"shift_eV": -0.026, "weight_kept_percent": 94, "on_the_dopant_percent": 0.3, "split_between": [{"shift_eV": -0.074, "weight_percent": 16}, {"shift_eV": -0.011, "weight_percent": 76}]}, "gap_between_the_cell's_filled_and_empty_bands_at_the_k_points_run_eV": 1.808, "conduction_band_at_the_level_that_one_electron_for_each_dopant_would_reach": {"slope_over_the_undoped_band's": 0.95, "with_only_the_seven_nearest_put_down_to_the_array": 0.93, "with_the_array's_own_slowing": 0.82, "weight_kept_percent": 84, "on_the_dopant_percent": 2.7, "mostly_in_its_shell": "s", "on_the_replaced_atom_when_undoped_percent": 2.1}, "impurity_bands_in_the_gap": [{"mean_eV": 2.67, "range_eV": [2.41, 2.74], "filled_percent": 100, "on_the_dopant_percent": 36, "on_its_neighbours_percent": 53, "can_hold_electrons": 2}], "dopant's_own_levels": [{"shell": "s", "lies": "in the gap", "mean_eV": 2.67, "range_eV": [2.48, 2.74], "filled_percent": 100, "on_the_dopant_percent": 36}], "energies_looked_at_eV": [-1.2, 8.1]}, "LAK, a meta-GGA made for gaps and bonding": {"k_mesh": "4×4×4, shifted off Γ", "spin": "It was run without spin.", "outcome": "It gives no free carriers.", "undoped_gap_eV": 3.243, "conduction_edge": {"note": "It isn't well defined, since the dopant spreads its weight over levels that lie well apart.", "split_between": [{"shift_eV": -1.135, "weight_percent": 45}, {"shift_eV": 0.605, "weight_percent": 54}]}, "valence_edge": {"shift_eV": -0.028, "weight_kept_percent": 94, "on_the_dopant_percent": 0.2, "split_between": [{"shift_eV": -0.072, "weight_percent": 13}, {"shift_eV": -0.017, "weight_percent": 79}]}, "gap_between_the_cell's_filled_and_empty_bands_at_the_k_points_run_eV": 1.292, "conduction_band_at_the_level_that_one_electron_for_each_dopant_would_reach": {"slope_over_the_undoped_band's": 0.94, "with_only_the_seven_nearest_put_down_to_the_array": 0.92, "with_the_array's_own_slowing": 0.8, "weight_kept_percent": 81, "on_the_dopant_percent": 3.5, "mostly_in_its_shell": "s", "on_the_replaced_atom_when_undoped_percent": 2.1}, "impurity_bands_in_the_gap": [{"mean_eV": 2.49, "range_eV": [2.14, 2.59], "filled_percent": 100, "on_the_dopant_percent": 36, "on_its_neighbours_percent": 51, "can_hold_electrons": 2}], "dopant's_own_levels": [{"shell": "s", "lies": "in the gap", "mean_eV": 2.5, "range_eV": [2.25, 2.59], "filled_percent": 100, "on_the_dopant_percent": 36}], "energies_looked_at_eV": [-1.2, 7.4]}, "agreement": "The methods agree on the number of free carriers."}, "run_times": ["PBEsol relaxation of a doped cell in VASP, 24 runs (30 to 60 atoms): 71 to 1,013 s each on 8 vCPUs (AMD EPYC, Intel Xeon).", "r²SCAN relaxation of a doped cell in VASP, 11 runs (30 to 60 atoms): 789 to 3,529 s each on 32 vCPUs (AMD EPYC, Intel Xeon).", "r²SCAN relaxation of a doped cell in VASP, 2 runs (30 atoms): 1,161 to 1,915 s each on 16 vCPUs (AMD EPYC, Intel Xeon).", "r²SCAN bands of the doped cell in VASP (60 atoms): 858 s on 32 vCPUs (Intel Xeon).", "r²SCAN stress of the doped cell in VASP (60 atoms): 1,294 s on 32 vCPUs (AMD EPYC).", "r²SCAN stress of the undoped cell in VASP (60 atoms): 1,383 s on 32 vCPUs (AMD EPYC).", "r²SCAN bands of the undoped cell in VASP (60 atoms): 1,016 s on 32 vCPUs (AMD EPYC).", "TASK bands of the doped cell in VASP (60 atoms): 858 s on 32 vCPUs (AMD EPYC).", "TASK bands of the undoped cell in VASP (60 atoms): 1,125 s on 32 vCPUs (AMD EPYC).", "LAK bands of the doped cell in VASP (60 atoms): 880 s on 32 vCPUs (AMD EPYC).", "LAK bands of the undoped cell in VASP (60 atoms): 1,066 s on 32 vCPUs (AMD EPYC).", "HSE06 bands of the doped cell in VASP (60 atoms): 3,205 s on 32 vCPUs (Intel Xeon).", "HSE06 bands of the undoped cell in VASP (60 atoms): 4,177 s on 32 vCPUs (AMD EPYC)."]}